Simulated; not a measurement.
{"formula": "Ba2LaTaO6", "space_group": "P2_1/c", "property": "orbital make-up of the electronic states", "method": {"name": "r²SCAN, with Löwdin's projections of the states", "program": "our DFT code", "known_error": "In our tests on 61 crystals, our DFT code and VASP agreed within 0.05 eV on a centre and 1 point on a share nine times in ten, but another choice of orbitals often changes a share by 10 to 60% of itself, and typically moves a centre by 0.1 eV, or by 0.3 for an early metal's d and 0.7 for a metal's p."}, "notes": ["Our DFT code projects the states on free atoms' orbitals, made orthogonal by Löwdin's method, and our own script averages over energy, so counts and shares are approximate.", "A shell's centre is the mean energy of the middle 80% of its filled states, over all its element's atoms, and its marks are the means around their 10% and 90% points. Its count includes its share of the bonds, so a formally empty shell has one too.", "What a shell has below the lowest energy that is counted, as in the 2s bands of N, O and F, is left out, so its count can be short.", "Energies are from the valence-band top, and states are counted down to −12 eV, or −17 for Ba 5p. A shell may have gaps between its marks, so its centre is a mean and needn't be a level. Weight in a distant band can pull a mark far out, and the centre too.", "The shares of the highest filled and the lowest empty state are means over any states that are degenerate with them. Those within 0.3 eV can differ, since a flatter band nearby can outweigh that state.", "The rest of the states lies in shells that aren't named, such as most elements' outer s, or in no orbital, as between the atoms. Most metals' empty p shells aren't projected on, so their neighbours' counts and shares take in part of that weight.", "The empty d shell of Ba is projected on for the shares, and not for the counts.", "The d shells of Ba and La are wide enough to take in part of the neighbours' states, so their weight in the filled states can be too high.", "The f shell of La is empty in the free atom, so its count is mixed in from other states, and its weight in the filled states depends much on the projection.", "These states are calculated without spin–orbit coupling, which would split Ba 5p and Ta 5d.", "The remaining notes are on the crystal's structure and ground state.", "In a wide-gap oxide of Ti, V, Nb, Ta, Mo or W, the gap in r²SCAN is typically 0 to 15% below the measured edge of absorption, by our tests."], "structure": {"cell": {"a": 6.165, "b": 6.097, "c": 10.537, "beta": 125.15}, "sites": [["Ba", "4e", 0.2585, 0.0067, 0.752], ["La", "2a", 0, 0, 0], ["Ta", "2d", 0.5, 0, 0.5], ["O", "4e", 0.2029, 0.0045, 0.2737], ["O", "4e", 0.3053, 0.7222, 0.0387], ["O", "4e", 0.3227, 0.2395, 0.5391]], "relaxed_in": "r²SCAN", "starting_structure": "a calculated one from the Materials Project"}, "values": {"filled_shells": {"Ba 5p": {"electrons_per_atom": 5.9, "centre_eV": -10.72, "lower_mark_eV": -10.9, "upper_mark_eV": -10.1}, "La 5d": {"electrons_per_atom": 1.3, "centre_eV": -2.19, "lower_mark_eV": -5.7, "upper_mark_eV": -0.8}, "La 4f": {"electrons_per_atom": 0.3, "centre_eV": -1.15, "lower_mark_eV": -2.9, "upper_mark_eV": -0.3}, "Ta 5d": {"electrons_per_atom": 2.4, "centre_eV": -2.96, "lower_mark_eV": -3.5, "upper_mark_eV": -2.5}, "O 2p": {"electrons_per_atom": 5.0, "centre_eV": -1.5, "lower_mark_eV": -3.2, "upper_mark_eV": -0.3}}, "shares_within_0.3_eV_of_the_valence_band_top_percent": {"O 2p": 92, "Ba 5d": 2, "La 4f": 1, "the rest": 4}, "shares_within_0.3_eV_of_the_conduction_band_bottom_percent": {"Ta 5d": 51, "La 5d": 29, "Ba 5d": 11, "O 2p": 5, "La 4f": 1, "the rest": 3}, "shares_of_the_highest_filled_state_percent": {"O 2p": 95, "Ba 5d": 1, "the rest": 4}, "shares_of_the_lowest_empty_state_percent": {"Ta 5d": 54, "La 5d": 31, "Ba 5d": 10, "O 2p": 1, "the rest": 3}}, "ground_state": {"method": "r²SCAN", "program": "our DFT code", "energy_above_hull_meV_per_atom": 0, "magnetic_order": "none"}, "notes_on_the_results": {"notes": ["The highest energy at which Ba 5p holds most of the states is −10.51 eV, and the next band begins 6.75 eV above that."]}, "run_times": {"this_property": ["Our DFT code, r²SCAN single point with density of states, 2 runs (20 atoms, 48 k-points, 567-point k-mesh for the density of states): 38 to 39 s each on 16 vCPUs (AMD EPYC).", "Of these, the runs added for the analysis of the shells (methods run: r²SCAN) used 10 vCPU-minutes.", "Of these, the runs added for the analysis of the band edges (methods run: r²SCAN) used 10 vCPU-minutes.", "A calculation may also rest on runs that weren't added for it."]}}